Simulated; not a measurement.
{"formula": "Cu2InAlSe4", "space_group": "I-4", "property": "Seebeck coefficient against doping and temperature", "of": {"carriers": "electrons"}, "method": {"name": "Boltzmann equation at a constant relaxation time, on HSE06's bands with spin–orbit coupling, as our own script fitted them to its levels and r²SCAN's", "program": "The DFT code and BoltzTraP2 26.3.1", "known_error": "In our tests on 16 doped crystals with gaps under 1 eV in r²SCAN, it missed 66 measured coefficients by 20 μV/K in the median, and nine in ten by under 70."}, "notes": ["BoltzTraP2 interpolated the bands from 218 k-points that symmetry leaves distinct, and misses further points near the edges by about 2 meV.", "Each mass is that of one parabolic band with as many electrons and the same conductivity or Seebeck coefficient.", "The values without an axis are for grains of all orientations side by side.", "While one sign of carrier conducts, the coefficient depends on how the relaxation time changes with energy, and not on its length. The second set of values has scattering in proportion to the density of states, which in doped crystals missed measurements by more, nearly always falling short, and sometimes had the wrong sign.", "The highest power factor is sought among the dopings of 10¹⁷ to 10²¹ per cm³ that give the coefficient the carriers' own sign, and leave the Fermi level within 0.5 eV of the gap.", "Doping only moves the Fermi level in the static crystal's bands, which is crude at 10²¹ per cm³. Phonon drag and polarons are left out, and whether the crystal can be so doped or so heated isn't calculated.", "The remaining notes are on the crystal's structure and ground state.", "r²SCAN puts Cu's and Ag's filled d levels too high, so such a compound's gap is typically 0.6 to 1.1 eV too narrow, and can close."], "caution": "Some of these results are doubtful; see the notes after them.", "values": {"net_doping_per_cm3": [1e+18, 1e+19, 1e+20, 1e+21], "seebeck_coefficient_microvolt_per_K": {"300 K": [-243, -89, -24, null], "600 K": [-334, -155, -49, null], "900 K": [-392, -205, -75, null]}, "seebeck_coefficient_with_scattering_by_density_of_states_microvolt_per_K": {"300 K": [-192, -53, -4, null], "600 K": [-276, -103, -9, null], "900 K": [-328, -143, -17, null]}, "seebeck_coefficient_by_axis_microvolt_per_K": {"a": {"300 K": [-243, -89, -25, null], "600 K": [-335, -156, -50, null], "900 K": [-392, -205, -77, null]}, "c": {"300 K": [-243, -88, -24, null], "600 K": [-334, -154, -47, null], "900 K": [-390, -203, -72, null]}}, "conductivity_over_relaxation_time_1e18_per_ohm_m_s": {"300 K": [0.19, 1.7, 12, null], "600 K": [0.17, 1.6, 11, null], "900 K": [0.16, 1.5, 11, null]}, "conductivity_over_relaxation_time_by_axis_1e18_per_ohm_m_s": {"a": {"300 K": [0.2, 1.8, 12, null], "600 K": [0.18, 1.7, 12, null], "900 K": [0.17, 1.6, 12, null]}, "c": {"300 K": [0.17, 1.6, 10, null], "600 K": [0.16, 1.5, 10, null], "900 K": [0.14, 1.4, 9.7, null]}}, "undoped_seebeck_coefficient_microvolt_per_K": {"900 K": -553}, "undoped_seebeck_coefficient_with_scattering_by_density_of_states_microvolt_per_K": {"900 K": -775}, "undoped_seebeck_coefficient_by_axis_microvolt_per_K": {"a": {"900 K": -575}, "c": {"900 K": -504}}, "undoped_conductivity_over_relaxation_time_1e18_per_ohm_m_s": {"900 K": 0.00094}, "undoped_conductivity_over_relaxation_time_by_axis_1e18_per_ohm_m_s": {"a": {"900 K": 0.00098}, "c": {"900 K": 0.00088}}, "undoped_carriers_of_each_sign_per_cm3": {"900 K": 5000000000000000.0}, "fermi_level_above_the_conduction_band_bottom_eV": {"300 K": [0.0, 0.11, 0.43, null], "600 K": [-0.07, 0.09, 0.42, null], "900 K": [-0.16, 0.05, 0.4, null]}, "conductivity_mass_in_electron_masses": {"300 K": [0.15, 0.16, 0.24, null], "600 K": [0.16, 0.17, 0.25, null], "900 K": [0.18, 0.19, 0.26, null]}, "seebeck_mass_in_electron_masses": {"300 K": [0.14, 0.14, 0.17, null], "600 K": [0.14, 0.15, 0.18, null], "900 K": [0.15, 0.15, 0.19, null]}, "highest_power_factor_over_relaxation_time_1e10_W_per_m_K2_s": {"300 K": 1.5, "600 K": 4.0, "900 K": 7.1}, "doping_at_that_power_factor_per_cm3": {"300 K": 4e+18, "600 K": 1e+19, "900 K": 3e+19}, "seebeck_coefficient_at_that_power_factor_microvolt_per_K": {"300 K": -134, "600 K": -135, "900 K": -137}, "gap_of_these_bands_eV": 1.42}, "structure": {"cell": {"a": 5.697, "c": 11.364}, "sites": [["Cu", "2a", 0, 0, 0], ["Cu", "2c", 0, 0.5, 0.25], ["In", "2b", 0, 0, 0.5], ["Al", "2d", 0, 0.5, 0.75], ["Se", "8g", 0.2337, 0.2368, 0.8681]], "relaxed_in": "r²SCAN", "starting_structure": "a calculated one from the Materials Project"}, "ground_state": {"method": "r²SCAN", "program": "dft", "energy_above_hull_meV_per_atom": 4, "magnetic_order": "none"}, "notes_on_the_results": {"notes": ["The bands are r²SCAN's, corrected by a fit to HSE06's own levels at 42 k-points. Near the edges the fit misses a point that is left out of it by about 4 meV, on average.", "The bands have a gap of 1.42 eV, against a gap of 0.66 eV in r²SCAN with spin–orbit coupling.", "Within 0.3 eV of their bottom, the conduction bands have minima at Γ (one valley).", "The undoped values hang on the gap, and the coefficient above all on the assumption that electrons and holes have the same relaxation time. At 900 K they hold only for a perfect crystal, since a real one's defects can outnumber so few carriers. At 900 K the coefficient can be tens of μV/K off, since the sums count no state over 18 kT from the Fermi level. At 300 and 600 K the gap is too wide for the sums to give them.", "A null Seebeck coefficient at one doping is where the Fermi level would lie over 0.5 eV beyond the gap, which wasn't calculated."]}, "run_times": {"this_property": ["r²SCAN+SOC single point with band energies, 6 runs (8 atoms, 5×5×5 k-mesh): from 14 s (bands at 5 k-points) to 41 s (bands at 111 k-points) on 16 vCPUs (AMD EPYC), summing to 2.4 min.", "Gaussian-process model of a hybrid's correction to the bands, 3 runs: 2 to 3 s each on 4 vCPUs, summing to 7 s.", "HSE06+SOC single point with band energies, 2 runs (8 atoms, 16 k-points, light settings): 2.9 min (bands at 16 k-points) and 3.8 min (bands at 21 k-points) on 16 vCPUs (AMD EPYC).", "BoltzTraP2, band interpolation and Boltzmann transport (8 atoms, 10 bands, 218 irreducible k-points): 11 s on 4 vCPUs (Intel Xeon).", "BoltzTraP2, band interpolation and search for valleys (8 atoms, 10 bands, 218 irreducible k-points): 15 s on 4 vCPUs (Intel Xeon).", "Together these used 2.5 vCPU-hours."]}}